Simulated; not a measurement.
{"formula": "HoRh", "space_group": "Pm-3m", "property": "relaxed structure and ground state", "method": {"name": "LDA", "program": "our DFT code", "in_general": "The crystal is relaxed with density functional theory in our DFT code, a plane-wave PAW code, using LDA, the local density approximation, with spin. DFT starts from a learned potential's guess (PET-MAD or PET-OMat) where that lies near the starting structure, and from the starting structure too where the guess goes far. A few collinear magnetic orders are tried wherever a moment survives, and the relaxation keeps the starting symmetry unless such an order lowers it. All this is at 0 K, for perfectly ordered crystals, without zero-point energy, spin–orbit coupling, a Hubbard U or long-range dispersion forces.", "caveats": ["Holding 4f in the core can leave false steps in formation energy against La and Lu, which keep it in the valence. We haven't measured them in LDA. A frozen 4f shell overstates the lanthanides' contraction. In our r²SCAN tests against measured cells, insulators' volumes were typically 2% too large with Pr or Nd and 1 to 2% too small with Dy to Tm, against 0.5% too large with Y, La or Lu.", "Its PAW files were made for PBE, and in tests two programs' LDA formation energies typically differed by 0.01 eV per atom, and by 0.02 in oxides.", "Our PAW files hold the 4f electrons of Ho in the core, as those of a trivalent ion, so its 4f moments and levels are left out unless a method treats that shell by name."]}, "notes": ["Ho is calculated as trivalent, with its 4f electrons held in the core, so their moment and levels are left out. Its PAW file is pslibrary's, regenerated by Quantum ESPRESSO 7.5's atomic code with an added f projector that was set by agreement with VASP.", "Holding 4f in the core can leave false steps in formation energy against La and Lu, which keep it in the valence. We haven't measured them in LDA. A frozen 4f shell overstates the lanthanides' contraction. In our r²SCAN tests against measured cells, insulators' volumes were typically 2% too large with Pr or Nd and 1 to 2% too small with Dy to Tm, against 0.5% too large with Y, La or Lu."], "values": {"volume_Å3_per_atom": 18.28, "density_g_per_cm3": 12.17, "formation_energy_eV_per_atom": -0.898, "band_gap_eV": 0.0, "magnetic_order_without_4f_moments": "none"}, "structure": {"cell": {"a": 3.319}, "sites": [["Ho", "1a", 0, 0, 0], ["Rh", "1b", 0.5, 0.5, 0.5]], "relaxed_in": "LDA", "starting_structure": "a measured one from the Crystallography Open Database", "before_relaxation": {"space_group": "Pm-3m", "cell": {"a": 3.377}, "sites": [["Ho", "1a", 0, 0, 0], ["Rh", "1b", 0.5, 0.5, 0.5]]}}, "measured": ["Measured at an unlisted temperature: a = 3.377 Å (Chamard-Bois et al., Solid State Communications 10, 685, 1972; COD 1523385). The relaxed volume is 5.1% smaller."], "notes_on_the_results": {"notes": ["Relaxed HoRh: space group Pm-3m, 2 atoms in the primitive cell, 18.28 Å³ per atom, 12.17 g/cm³", "Neighbours: Ho has 8 Rh at 2.87 Å and 6 Ho at 3.32 Å. Rh has 8 Ho at 2.87 Å and 6 Rh at 3.32 Å.", "Formation energy: −0.898 eV per atom, from hcp Ho (space group P6_3/mmc) and fcc Rh (space group Fm-3m).", "Magnetism: no moments. No lower state came from starting with parallel spins. Ho's 4f moment is left out, since its 4f electrons are held in the core.", "Band gap (LDA): none, so it is a metal. The density of states at the Fermi level, averaged over about 0.1 eV, is 0.46 per eV per atom."]}, "run_times": {"this_calculation": ["Our DFT code, LDA single point, 4 runs (2 atoms): from 1 s (1,458 k-points, light settings) to 2 s (1,458 k-points, spin-polarised, light settings) on 4 vCPUs, summing to 6 s.", "Our DFT code, LDA relaxation, 2 runs (2 atoms): 6 s (2,916 k-points, 5 steps) and 7 s (5,488 k-points, 2 steps) on 4 vCPUs.", "Our DFT code, LDA single point with band energies (2 atoms, 1,372 k-points, bands at 204 k-points): 2 s on 4 vCPUs (AMD EPYC).", "Together these used 84 vCPU-seconds."]}}